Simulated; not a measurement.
{"title": "Next cycle's ligand exchange, on β-Si₃N₄(0001) with 6.0 NH₂ and 6.0 NH per nm²: first HfCl₄ binds at N–H and loses Cl as HCl; then NH₃ replaces the grafted group's Cl with NH₂, releasing HCl (three times); and in this step TiCl₄ binds at the grafted group's N–H and loses Cl as HCl", "sort": "next cycle's ligand exchange", "process": "Steps of this sort occur in a precursor's half-cycle of atomic layer deposition. These molecules and this surface are one of many combinations that were calculated for comparison, and need not be a working process.", "equation": "Hf–N–H* + TiCl₄ → Hf–N–TiCl₃* + HCl", "notation": "A star marks what is bound to the surface. The atoms before a grafted atom count the surface's hydrogens that its ligands have taken, and it may be bonded to more.", "surface": "β-Si₃N₄(0001) with 6.0 NH₂ and 6.0 NH per nm², carrying the product of N–H* + HfCl₄ → N–HfCl₃* + HCl, and then of N–HfCl₃* + NH₃ → N–HfCl₂(NH₂)* + HCl, and then of N–HfCl₂(NH₂)* + NH₃ → N–HfCl(NH₂)₂* + HCl, and then of N–HfCl(NH₂)₂* + NH₃ → N–Hf(NH₂)₃* + HCl. Its Hf atom is bonded to one N and two NH₂ of the face's own", "molecules": ["HfCl₄, hafnium tetrachloride", "NH₃, ammonia", "TiCl₄, titanium tetrachloride", "HCl, hydrogen chloride"], "series": [{"series": "on β-Si₃N₄(0001) with 6.0 NH₂ and 6.0 NH per nm²: first HfCl₄ binds at N–H and loses Cl as HCl; then NH₃ replaces the grafted group's Cl with NH₂, releasing HCl (three times); and in this step TiL₄ binds at the grafted group's N–H and loses L as HL", "what_changes": "the ligand L", "here": "Cl"}, {"series": "on β-Si₃N₄(0001) with 6.0 NH₂ and 6.0 NH per nm², at a grafted M–NH₂: TiCl₄ binds at N–H and loses Cl as HCl", "what_changes": "the hydroxide or amide that is grafted beneath", "here": "Hf(NH₂)₃"}], "method": {"slab": "The slab was cut from the bulk crystal, with five atomic planes. Its lowest layers are held at the bulk's places, and their cut bonds are capped with H. Its top was annealed with the learned potential PET-MAD-S 1.6, and r²SCAN+rVV10 then chose among several forms. The cell has r²SCAN+rVV10's own lattice constants. The crystal's own narrow channels run straight through the slab, to its held back. For this record DFT relaxed all but the 60 held atoms of the slab's 168 (HfSi₄₅N₇₂H₅₀), in a periodic cell of 13.16 by 13.16 Å at 120° (1.50 nm²) that is 27.5 Å high.", "dft": "Plane-wave PAW DFT in our DFT code, with a cutoff of 510 eV (around which the plane waves fade out), the Γ point alone, Gaussian smearing of 0.01 eV and a dipole correction. Each gas is one molecule in a box, at the same cutoff. Structures were converged on r²SCAN+rVV10's own forces, to 0.03 eV/Å unless a doubt says otherwise, by our optimiser, in which a learned potential only chooses the next point. Each energy is then a single point with a search for lower electronic states, magnetic ones included. The values in HSE06-D3(BJ), rev-vdW-DF2, RPBE and ωB97M-V are such single points on r²SCAN+rVV10's structures, and not those methods' own minima or saddles. RPBE has no dispersion term, so can put a state that dispersion binds, as it does a large adsorbed molecule, far too high.", "search": "Paths were searched with the potential PET-MAD (PET-MAD-S 1.6, learned from r²SCAN without spin), with D3(BJ) added. From 22 choices of reacting atoms it relaxed 220 poses with the bonds half made, tried to climb from 37 of them to saddles, and drove the bonds from 20 other starts, and found 34 paths, repeats included. The choices were of these sorts: at an NH₂ bonded to one Hf, with that group's own hydrogen; at an NH₂ bonded to one Hf, with the proton brought to an NH₂ bonded to one Hf; at an NH₂ bonded to one Hf, with the proton brought to an NH bonded to two Si; at an NH₂ bonded to one Hf, with the proton brought to an NH₂ bonded to one Si. A second learned potential made 169 further searches for saddles and relaxed 200 poses of the adsorbed gas. The path that is given began as the second potential's proposal. 8 of the lowest paths were then tried in DFT. The record gives one that runs downhill from the gas if there is one, and otherwise the lowest, preferring those without side reactions. Each saddle has a negative curvature in DFT, and was followed down on both sides. A lower path, or another reaction altogether, may exist. Any barrier between the gas and the path's start wasn't searched for in DFT.", "zero_point_terms": "They are harmonic, from the vibrations of 12 atoms at and around the reacting bonds, with all the others held. Each is for r²SCAN+rVV10's own states, and needn't suit a method whose value is between others.", "warnings": "The optimiser's points go through the program's interface for dynamics, which can warn of a trajectory's energy whenever the search jumps to an unrelated structure. A real change of electronic state at a given structure shows against its single point, and is then listed as a doubt."}, "known_errors": ["This sort of step missed our check against measurements. Against 4 measured apparent activation energies, of silanes with silica's OH and of water with Al–CH₃, with zero-point terms added, r²SCAN+rVV10 was off by 0.27 eV on average (31% of their mean size), and too low in 2. On the same structures the error was 0.26 eV (30%) in HSE06-D3(BJ), 0.28 eV (33%) in rev-vdW-DF2, 0.48 eV (56%) in RPBE. Of 5 differences over 0.3 eV between those cases, r²SCAN+rVV10 had the right sign in 3, and was off by 0.45 eV (55%) on average. One reference was measured in supercritical CO₂, and one is our slope through two measured rates. No barrier of a metal precursor, or on a nitride, was checked. As a rough test of energies, one molecule's ligand exchanges in r²SCAN+rVV10 released this share of a whole cycle's measured heat, which includes the film's condensation: 72% for Al₂O₃.", "In 97 random steps of this kind, searched with one potential, a second search with twice the tries found a path more than 0.1 eV lower, or one with no barrier, in 16, where barriers averaged 0.9 eV. Three slower ones hadn't ended, and neither search can find a mechanism that wasn't among its routes.", "On our structures, mostly of non-metals, VASP's single points repeated 133 of r²SCAN+rVV10's barriers to 0.008 eV on average (1% of their mean size), and 159 reaction energies to 0.012 eV (1%). A finer k-mesh moved such values by under 0.01 eV on average (under 1%), and by 0.17 eV at most.", "Energies are electronic ones, extrapolated to no smearing, with no zero-point, thermal or entropy terms and no spin–orbit coupling. They hold for this slab and coverage, and the slab's size wasn't varied for this case."], "doubts": ["Some of these results are doubtful; see the notes after them."], "reacting_bonds": {"site_and_mechanism": "at an NH₂ bonded to one Hf, with the proton brought to an NH₂ bonded to one Hf", "bonds_to_form": ["Ti169–N166"], "bonds_to_break": ["N166–H167", "Ti169–Cl171"], "pairs_that_the_search_drew_together": ["H167–Cl171", "H167–N160"]}, "outcome": "One saddle was found on the path. The path's largest rise is from the path's start to the products apart.", "values": [{"quantity": "barrier, for a later part of the step", "definition": "The energy of the saddle less that of the path's start.", "eV": {"r²SCAN+rVV10": 1.02, "HSE06-D3(BJ)": 1.0, "rev-vdW-DF2": 0.95, "RPBE": 0.75, "ωB97M-V": 0.95}, "agreement": "The slab's 4 methods with dispersion span 0.07 eV, or 7% of r²SCAN+rVV10's value.", "zero_point_term_to_add_eV": {"r²SCAN+rVV10": -0.16}}, {"quantity": "saddle's energy from the gas, for a later part of the step", "definition": "The energy of the saddle less that of the reactants apart. It's negative where the saddle lies below the gas's level.", "eV": {"r²SCAN+rVV10": -1.23, "HSE06-D3(BJ)": -1.47, "rev-vdW-DF2": -1.02, "RPBE": -0.03, "ωB97M-V": -1.44}, "agreement": "The slab's 4 methods with dispersion agree on the sign, and span 0.45 eV, or 37% of r²SCAN+rVV10's value.", "zero_point_term_to_add_eV": {"r²SCAN+rVV10": -0.12}}, {"quantity": "reverse barrier, for a part of the step", "definition": "The energy of the saddle less that of the path's end.", "eV": {"r²SCAN+rVV10": 0.83, "HSE06-D3(BJ)": 0.87, "rev-vdW-DF2": 0.81, "RPBE": 0.67, "ωB97M-V": 0.71}, "agreement": "The slab's 4 methods with dispersion span 0.16 eV, or 19% of r²SCAN+rVV10's value.", "zero_point_term_to_add_eV": {"r²SCAN+rVV10": -0.17}}, {"quantity": "largest rise", "definition": "Each method's own largest rise from one state to a later one, between the reactants and the products, among the states that it calculated. In r²SCAN+rVV10 it's from the path's start to the products apart.", "eV": {"r²SCAN+rVV10": 1.36, "HSE06-D3(BJ)": 1.34, "rev-vdW-DF2": 1.26, "RPBE": 0.8, "ωB97M-V": 1.26}, "agreement": "The slab's 4 methods with dispersion span 0.10 eV, or 7% of r²SCAN+rVV10's value.", "zero_point_term_to_add_eV": {"r²SCAN+rVV10": -0.19}}, {"quantity": "adsorption energy", "definition": "The energy of the adsorbed complex less that of the reactants apart. It's negative where the gas binds, before it reacts. Only places near the reacting sites were searched.", "eV": {"r²SCAN+rVV10": -2.18, "HSE06-D3(BJ)": -2.31, "rev-vdW-DF2": -1.84, "RPBE": -0.63, "ωB97M-V": -2.29}, "agreement": "The slab's 4 methods with dispersion agree on the sign, and span 0.47 eV, or 22% of r²SCAN+rVV10's value. RPBE, without dispersion, has the same sign as r²SCAN+rVV10.", "zero_point_term_to_add_eV": {"r²SCAN+rVV10": 0.06}}, {"quantity": "reaction energy", "definition": "The energy of the products apart less that of the reactants apart. It's negative where the step releases energy. The surface after was relaxed from this path's end, and may not be in its lowest form.", "eV": {"r²SCAN+rVV10": -0.9, "HSE06-D3(BJ)": -1.13, "rev-vdW-DF2": -0.71, "RPBE": 0.03, "ωB97M-V": -1.13}, "agreement": "The slab's 4 methods with dispersion agree on the sign, and span 0.42 eV, or 47% of r²SCAN+rVV10's value.", "zero_point_term_to_add_eV": {"r²SCAN+rVV10": -0.16}}, {"quantity": "reaction energy to the lowest product found", "definition": "The same equation's energy, to the lowest product of a separate search over sites and conformers, which a learned potential proposed and DFT relaxed. No path to that product was calculated. This case's series take this value. Its route or site, before it relaxed: at an NH₂ on Hf, with the protons on and beside the graft free to move. In it N163 is bonded to H165, H136, Ti169 and Hf159; N166 is bonded to H167, H168, Ti169 and Hf159; Ti169 is bonded to N133, N166, N163, Cl172, Cl170 and Cl173.", "eV": {"r²SCAN+rVV10": -1.33, "HSE06-D3(BJ)": -1.62, "rev-vdW-DF2": -1.1, "RPBE": -0.07, "ωB97M-V": -1.55}, "agreement": "The slab's 4 methods with dispersion agree on the sign, and span 0.52 eV, or 39% of r²SCAN+rVV10's value. RPBE, without dispersion, has the same sign as r²SCAN+rVV10."}, {"quantity": "reaction energy before anything leaves", "definition": "The energy of the path's end less that of the reactants apart. At the path's end the acid is a salt, with its proton on N160, 1.9 Å from the halide.", "eV": {"r²SCAN+rVV10": -2.06, "HSE06-D3(BJ)": -2.33, "rev-vdW-DF2": -1.83, "RPBE": -0.7, "ωB97M-V": -2.15}, "agreement": "The slab's 4 methods with dispersion agree on the sign, and span 0.50 eV, or 24% of r²SCAN+rVV10's value. RPBE, without dispersion, has the same sign as r²SCAN+rVV10.", "zero_point_term_to_add_eV": {"r²SCAN+rVV10": 0.05}}, {"quantity": "desorption energy of what leaves", "definition": "The energy of the products apart less that of the path's end. It includes the surface's relaxation afterwards, and no barrier to it was searched for. At the path's end the acid is a salt, with its proton on N160, 1.9 Å from the halide.", "eV": {"HSE06-D3(BJ)": 1.21, "rev-vdW-DF2": 1.12, "RPBE": 0.72, "ωB97M-V": 1.02}, "zero_point_term_to_add_eV": {"r²SCAN+rVV10": -0.2}}], "notes": ["The first search's path had its top at -1.23 eV from the reactants apart in r²SCAN+rVV10, and a saddle at which none of the step's bonds was clearly changing. So the search was repeated from another seed. That gave a path whose saddles and end reach -1.58 eV, and whose last energy, with any further reactions, is -0.98 eV. It was less sound or not clearly better, so this record gives the first. The first's last energy is -0.90 eV.", "In the search for the lowest product the protons around the graft could move. So its bridging N usually keeps both its H atoms, with a neighbouring group having lost one instead, and the graft can gain a further bond to the surface. The equation shows neither.", "No rate is given, since the barrier or the vibrations that were calculated don't support one."], "states": {"about": "All of these are r²SCAN+rVV10's, unless a key names another method. An atom's number is its place in the cell, and a bonded neighbour is any atom within about 1.3 times the sum of the covalent radii, which at a saddle can be a mere contact. Energies count from the surface before the step, with any arriving gas far away. An imaginary wavenumber is from DFT's curvature along a direction that the optimiser's model gave, so its size is a lower limit. Stiff vibrations are the harmonic ones above 1300 cm⁻¹, of the atoms around the reacting bonds alone. A slab's gap and edges are those of the whole thin slab at its k-points, surface states and underside included, so they aren't the material's own. Where a molecule has no bound empty level, its LUMO is a state of its box. The dipole is the whole cell's, and is positive where its positive end is on top.", "in_order": [{"state": "the surface before the step", "is": "a minimum", "lengths_Å": {"N166–H167": 1.01, "H167–N160": 2.68}, "stiff_vibrations_per_cm": [1552, 1581, 3508, 3513, 3594, 3599], "bonded_neighbours_Å": {"N160": "H161 1.01, H162 1.01, Hf159 2.10", "N166": "H168 1.01, H167 1.01, Hf159 2.11", "H167": "N166 1.01"}, "bader_charges_e": {"N160": -1.3, "N166": -1.3, "H167": 0.33}, "gap_eV": {"r²SCAN+rVV10": 3.63, "HSE06-D3(BJ)": 4.18}, "band_edges_from_the_vacuum_eV": {"r²SCAN+rVV10": {"highest_filled": -4.54, "lowest_empty": -0.9}, "HSE06-D3(BJ)": {"highest_filled": -5.14, "lowest_empty": -0.95}}, "dipole_e_Å": 0.51}, {"state": "the arriving gas", "is": "a molecule of TiCl₄", "lengths_Å": {"Ti169–Cl171": 2.17}, "bonded_neighbours_Å": {"Ti169": "Cl173 2.17, Cl171 2.17, Cl172 2.17, Cl170 2.17", "Cl171": "Ti169 2.17"}, "bader_charges_e": {"Ti169": 2.03, "Cl171": -0.51}, "homo_lumo_gap_eV": {"r²SCAN+rVV10": 4.07, "HSE06-D3(BJ)": 5.11}}, {"state": "the adsorbed complex", "is": "a minimum off the path, the lowest that was found with the gas whole, which may lie at another site", "energy_eV": -2.18, "lengths_Å": {"Ti169–Cl171": 2.24, "Ti169–N163": 2.14, "Ti169–N166": 2.21}, "stiff_vibrations_per_cm": [1542, 1577, 3456, 3479, 3526, 3563], "bonded_neighbours_Å": {"N163": "H165 1.01, H164 1.01, Ti169 2.14, Hf159 2.21", "N166": "H168 1.01, H167 1.02, Ti169 2.21, Hf159 2.22", "Ti169": "N163 2.14, N166 2.21, Cl171 2.24, Cl172 2.29, Cl170 2.33, Cl173 2.40", "Cl171": "Ti169 2.24"}, "bader_charges_e": {"N163": -1.29, "N166": -1.32, "Ti169": 2.14, "Cl171": -0.57, "sum over the atoms from the gas": -0.35}, "gap_eV": {"r²SCAN+rVV10": 2.23, "HSE06-D3(BJ)": 3.35}, "dipole_e_Å": -1.1, "other_bonds_since_the_reactants": "N151–Hf159 and N163–Ti169 formed"}, {"state": "the path's start", "is": "a minimum", "energy_eV": -2.25, "lengths_Å": {"Ti169–N166": 2.03, "N166–H167": 1.02, "Ti169–Cl171": 4.87, "H167–Cl171": 3.24, "H167–N160": 3.05}, "stiff_vibrations_per_cm": [1535, 1565, 3251, 3453, 3516, 3596], "bonded_neighbours_Å": {"N160": "H162 1.01, H161 1.01, Hf159 2.05", "N166": "H167 1.02, H168 1.03, Ti169 2.03, Hf159 2.27", "H167": "N166 1.02", "Ti169": "N166 2.03, N163 2.09, Cl172 2.19, Cl173 2.28, Cl170 2.31", "Cl171": "none"}, "bader_charges_e": {"N160": -1.32, "N166": -1.33, "H167": 0.38, "Ti169": 2.12, "Cl171": -0.79, "sum over the atoms from the gas": -0.44}, "gap_eV": {"r²SCAN+rVV10": 1.51, "HSE06-D3(BJ)": 2.61}, "dipole_e_Å": -0.5, "other_bonds_since_the_reactants": "N151–Hf159 and N163–Ti169 formed"}, {"state": "the saddle", "is": "a saddle", "energy_eV": -1.23, "lengths_Å": {"Ti169–N166": 1.86, "N166–H167": 2.39, "Ti169–Cl171": 4.94, "H167–Cl171": 1.3, "H167–N160": 2.48}, "angles_deg": {"H167–N166–Ti169": 131, "Cl171–Ti169–N166": 29}, "imaginary_wavenumber_per_cm": 316, "stiff_vibrations_per_cm": [1566, 2677, 3494, 3498, 3574], "bonded_neighbours_Å": {"N160": "H162 1.01, H161 1.01, Hf159 2.07", "N166": "H168 1.02, Ti169 1.86, Hf159 2.13", "H167": "Cl171 1.30", "Ti169": "N166 1.86, N163 2.11, Cl172 2.21, Cl173 2.36, Cl170 2.40", "Cl171": "H167 1.30"}, "bader_charges_e": {"N160": -1.35, "N166": -1.35, "H167": 0.34, "Ti169": 2.09, "Cl171": -0.38}, "gap_eV": {"r²SCAN+rVV10": 2.6, "HSE06-D3(BJ)": 3.75}, "dipole_e_Å": -0.82, "other_bonds_since_the_reactants": "N151–Hf159 and N163–Ti169 formed"}, {"state": "the path's end", "is": "a minimum", "energy_eV": -2.06, "lengths_Å": {"Ti169–N166": 1.86, "N166–H167": 3.17, "Ti169–Cl171": 6.19, "H167–Cl171": 1.94, "H167–N160": 1.06}, "stiff_vibrations_per_cm": [1355, 1605, 1643, 2720, 3460, 3503, 3540], "bonded_neighbours_Å": {"N160": "H162 1.02, H161 1.02, H167 1.06, Hf159 2.30", "N166": "H168 1.02, Ti169 1.86, Hf159 2.11", "H167": "N160 1.06", "Ti169": "N166 1.86, N163 2.16, Cl172 2.21, Cl173 2.35, Cl170 2.36", "Cl171": "none"}, "bader_charges_e": {"N160": -1.22, "N166": -1.37, "H167": 0.48, "Ti169": 2.08, "Cl171": -0.77}, "gap_eV": {"r²SCAN+rVV10": 2.49, "HSE06-D3(BJ)": 3.61}, "dipole_e_Å": -0.79, "other_bonds_since_the_reactants": "N151–Hf159 and N163–Ti169 formed"}, {"state": "the surface after the step", "is": "a minimum", "lengths_Å": {"Ti169–N166": 1.85}, "stiff_vibrations_per_cm": [1561, 3453, 3501, 3556], "bonded_neighbours_Å": {"N160": "H161 1.01, H162 1.02, Hf159 2.04", "N166": "H168 1.02, Ti169 1.85, Hf159 2.13", "Ti169": "N166 1.85, N163 2.10, Cl172 2.21, Cl173 2.36, Cl170 2.45"}, "bader_charges_e": {"N160": -1.35, "N166": -1.35, "Ti169": 2.09}, "gap_eV": {"r²SCAN+rVV10": 2.59, "HSE06-D3(BJ)": 3.73}, "band_edges_from_the_vacuum_eV": {"r²SCAN+rVV10": {"highest_filled": -5.99, "lowest_empty": -3.41}, "HSE06-D3(BJ)": {"highest_filled": -6.61, "lowest_empty": -2.88}}, "dipole_e_Å": -0.69, "other_bonds_since_the_reactants": "N151–Hf159 and N163–Ti169 formed"}, {"state": "the leaving gas", "is": "a molecule of HCl", "lengths_Å": {"H167–Cl171": 1.28}, "stiff_vibrations_per_cm": [2973], "bonded_neighbours_Å": {"H167": "Cl171 1.28", "Cl171": "H167 1.28"}, "bader_charges_e": {"H167": 0.29, "Cl171": -0.29}, "homo_lumo_gap_eV": {"r²SCAN+rVV10": 7.77, "HSE06-D3(BJ)": 8.29}}]}, "structures": {"about": "Positions in Å of the reacting groups and the atoms that hold them, with the vacuum along +z. The slab is periodic in its plane, so two bonded atoms may be printed a cell apart. The minima and saddles are r²SCAN+rVV10's.", "the path's start": "Hf159 -0.44 10.30 15.01; N160 -2.14 11.19 15.71; H161 -2.97 10.78 16.13; H162 -2.25 12.19 15.80; N163 -0.28 8.79 16.74; N166 1.02 10.92 16.63; H167 0.42 11.33 17.36; H168 1.72 11.65 16.47; Ti169 1.70 9.13 17.28; Cl170 2.03 6.87 16.87; Cl171 2.15 13.89 16.37; Cl172 1.50 9.30 19.45; Cl173 3.86 9.71 16.82", "the saddle": "Hf159 -0.41 10.33 15.07; N160 -2.16 11.18 15.76; H161 -2.75 10.82 16.50; H162 -2.56 12.08 15.49; N163 -0.34 8.92 16.82; N166 1.01 10.97 16.52; H167 -0.65 12.54 17.19; H168 1.66 11.75 16.56; Ti169 1.64 9.42 17.35; Cl170 1.99 7.08 16.98; Cl171 -0.65 13.80 17.50; Cl172 1.54 9.77 19.53; Cl173 3.88 9.84 16.73", "the path's end": "Hf159 -0.34 10.05 15.04; N160 -2.01 10.88 16.39; H161 -1.74 10.67 17.35; H162 -2.98 10.61 16.28; N163 -0.19 8.35 16.43; N166 0.83 10.64 16.70; H167 -2.03 11.94 16.37; H168 1.25 11.49 17.06; Ti169 1.62 9.08 17.35; Cl170 2.36 6.91 16.80; Cl171 -2.16 13.87 16.31; Cl172 1.23 9.09 19.53; Cl173 3.78 9.91 16.95"}, "notes_on_the_results": {"doubts": ["The prepared surface is metastable. A lowest product may gain by that same move.", "At the path's start Ti169–Cl171 parted already. No saddle was located for that, and one may lie higher.", "At the saddle none of the step's own bonds is clearly forming or breaking: each is either well beyond a bond's length or little changed by the unstable mode, in which H167 moves most. So it's either a very loose saddle or that of another motion on the way, such as a group's turning. Values that rest on it are this path's, and a better path may lie lower."]}, "run_times": ["search for the lowest product with the learned potential PET-MAD and D3(BJ), 5 runs (164 to 173 atoms): 511 to 1,324 s each on 16 vCPUs (AMD EPYC, Intel Xeon).", "first guesses at the step's saddles with the learned potential PET-MAD and D3(BJ), 6 runs (164 to 173 atoms): 559 to 1,248 s each on 16 vCPUs (AMD EPYC).", "relaxations with a learned potential, and not DFT, 7 runs (162 to 173 atoms): 30 to 67 s each on one shared H100.", "checks of the proposed structures with the learned potential PET-MAD and D3(BJ), 7 runs (164 to 173 atoms): 43 to 1,167 s each on 8 vCPUs (AMD EPYC, Intel Xeon).", "r²SCAN+rVV10 relaxation in our DFT code, with the learned potential PET-MAD choosing the steps, 37 runs (159 to 173 atoms): 32 to 417 s each on 16 vCPUs (AMD EPYC, Intel Xeon).", "r²SCAN+rVV10 single point in our DFT code, with a search for lower electronic states, 44 runs (159 to 173 atoms): 38 to 577 s each on 16 vCPUs (AMD EPYC, AMD EPYC 9755, Intel Xeon, Intel Xeon 6975P-C).", "r²SCAN+rVV10 relaxation of a molecule in our DFT code, with the learned potential PET-MAD choosing the steps, 5 runs (2 to 5 atoms): 14 to 67 s each on 8 vCPUs (AMD EPYC, Intel Xeon).", "r²SCAN+rVV10 single point of a molecule in our DFT code, with a search for lower electronic states, 5 runs (2 to 5 atoms): 14 to 53 s each on 8 vCPUs (AMD EPYC, Intel Xeon).", "search for the step's paths with the learned potential PET-MAD and D3(BJ), 2 runs (173 atoms): 10,479 to 12,311 s each on 16 vCPUs (AMD EPYC).", "searches for saddles and their ends with a learned potential, and not DFT, 6 runs (173 atoms): 25 to 332 s each on one shared H100.", "turning groups about their bonds, with no energies, 2 runs: 5 s each on 4 vCPUs (AMD EPYC).", "r²SCAN+rVV10 search for saddles and their ends in our DFT code, with the learned potential PET-MAD choosing the steps, 4 runs (173 atoms): 1,888 to 9,036 s each on 16 vCPUs (AMD EPYC, Intel Xeon).", "relaxations with the learned potential PET-MAD and D3(BJ) (171 atoms): 210 s on 16 vCPUs (Intel Xeon).", "rev-vdW-DF2 single point in our DFT code, with a search for lower electronic states, 3 runs (168 to 173 atoms): 40 to 56 s each on 16 vCPUs (AMD EPYC, Intel Xeon).", "RPBE single point in our DFT code, with a search for lower electronic states, 3 runs (168 to 173 atoms): 41 to 49 s each on 16 vCPUs (AMD EPYC, Intel Xeon).", "HSE06-D3(BJ) single point in our DFT code, with a search for lower electronic states, 2 runs (171 to 173 atoms): 15 to 18 s each on one H100.", "ωB97M-V single point in our DFT code, with a search for lower electronic states, 2 runs (171 to 173 atoms): 38 to 43 s each on one H100.", "rev-vdW-DF2 single point of a molecule in our DFT code, with a search for lower electronic states, 3 runs (2 to 5 atoms): 11 to 15 s each on 8 vCPUs (AMD EPYC, AMD EPYC 9755, Intel Xeon).", "RPBE single point of a molecule in our DFT code, with a search for lower electronic states, 3 runs (2 to 5 atoms): 5 to 8 s each on 8 vCPUs (AMD EPYC, AMD EPYC 9755, Intel Xeon).", "HSE06-D3(BJ) single point of a molecule in our DFT code, with a search for lower electronic states, 3 runs (2 to 5 atoms): 12 to 17 s each on 8 vCPUs (AMD EPYC, AMD EPYC 9755, Intel Xeon).", "ωB97M-V single point of a molecule in our DFT code, with a search for lower electronic states, 3 runs (2 to 5 atoms): 36 to 65 s each on 8 vCPUs (AMD EPYC 9755, Intel Xeon).", "HSE06-D3(BJ) single point in our DFT code, with a search for lower electronic states (168 atoms): 537 s on 16 vCPUs (Intel Xeon).", "ωB97M-V single point in our DFT code, with a search for lower electronic states (168 atoms): 1,852 s on 16 vCPUs (Intel Xeon).", "rev-vdW-DF2 single points on 4 structures in our DFT code, with a search for lower electronic states (173 atoms): 190 s on 16 vCPUs (AMD EPYC).", "RPBE single points on 4 structures in our DFT code, with a search for lower electronic states (173 atoms): 321 s on 16 vCPUs (Intel Xeon).", "HSE06-D3(BJ) single points on 4 structures in our DFT code, with a search for lower electronic states (173 atoms): 57 s on one H100.", "ωB97M-V single points on 4 structures in our DFT code, with a search for lower electronic states (173 atoms): 166 s on one H100.", "r²SCAN+rVV10 force constants by finite differences in our DFT code, 12 runs (168 to 173 atoms): 380 to 1,524 s each on 16 vCPUs (AMD EPYC, Intel Xeon, Intel Xeon 6975P-C, Intel Xeon Platinum 8488C).", "r²SCAN+rVV10 force constants by finite differences in our DFT code, 3 runs (2 to 5 atoms): 28 to 82 s each on 8 vCPUs (AMD EPYC, AMD EPYC 9755, Intel Xeon).", "rev-vdW-DF2 single points on 5 structures in our DFT code, with a search for lower electronic states (173 atoms): 384 s on 16 vCPUs (Intel Xeon).", "RPBE single points on 5 structures in our DFT code, with a search for lower electronic states (173 atoms): 665 s on 16 vCPUs (Intel Xeon).", "HSE06-D3(BJ) single points on 5 structures in our DFT code, with a search for lower electronic states (173 atoms): 70 s on one H100.", "ωB97M-V single points on 5 structures in our DFT code, with a search for lower electronic states (173 atoms): 198 s on one H100."]}